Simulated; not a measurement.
{"formula": "SrPdPt2Si2", "space_group": "P-3m1", "property": "band gap", "method": {"name": "HSE06, without phonons or spin–orbit coupling", "program": "dft", "known_error": "In our tests HSE06 closed several narrow gaps, of up to 0.3 eV, and an optical one of 0.75 eV. A zero can also be false where the real crystal has a lower symmetry."}, "structure": {"cell": {"a": 4.184, "c": 7.332}, "sites": [["Sr", "1a", 0, 0, 0], ["Pd", "1b", 0, 0, 0.5], ["Pt", "2d", "1/3", "2/3", 0.3157], ["Si", "2d", "1/3", "2/3", 0.6727]], "relaxed_in": "r²SCAN", "starting_structure": "a calculated one from the Alexandria database"}, "values": {"band_gap_eV": 0.0, "band_gap_with_spin_orbit_eV": null}, "ground_state": {"method": "r²SCAN", "program": "dft", "energy_above_hull_meV_per_atom": 33, "band_gap_eV": 0.0, "band_gap_with_spin_orbit_eV": 0.0, "magnetic_order": "none"}, "notes_on_the_results": {"notes": ["HSE06 with spin–orbit coupling wasn't run, since so plain a metal would have no gap with it either."]}, "run_times": {"this_property": ["HSE06 single point with band energies (6 atoms, 196 k-points, bands at 5 k-points): 33 s on 16 vCPUs (AMD EPYC)."]}}